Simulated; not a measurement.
{"material": "ZnO, as a (0001) film at -1% biaxial strain", "series": ["Wurtzites, in a cell of 48 formula units, as a film at -1% strain: the host changes", "ZnO, in a cell of 48 formula units, as a film: the strain changes"], "method": "Plane-wave PAW DFT in our DFT code, with static nuclei, in a neutral periodic cell of 48 formula units, Zn48O48. Structures were searched with the learned potential PET-MAD, which also proposed the steps, and relaxed on r²SCAN+rVV10's forces at the k-point (¼, ¼, ¼). Values in r²SCAN, PBEsol and LDA are each relaxed again in that functional, on its own lattice, and HSE06's are single points on the r²SCAN+rVV10 structures. Energies, gaps and charges are taken on four k-points that include Γ, after a search for lower electronic states, which also tries spin in the main method, and in the others if the gap is narrow. A gap is between the last filled and the first empty level there, a defect's included. The smooth cutoff is centred at 570 eV, or 510 eV in HSE06. The film is a bulk cell with no surfaces, whose plane is held at this strain from the same composition's stress-free wurtzite phase (positive is tensile). Its height is free. The RPA (with screening to 400 eV) is a single point on r²SCAN's orbitals, with the r²SCAN+rVV10 structures folded back to their small cells (8×8×5 k-points for 4 atoms). Coordinations are Hoppe's effective ones, with their weighted bond lengths. Uniform reversal is a climbing elastic band on which the columns of atoms along c are held in step. The atoms are otherwise free. A barrier is its top over the starting state. That top wasn't tested for a second unstable direction, so a lower way may lie beside it. The polarisation is half the charge that a reversal moves along c, by Berry phases. Those phases, and the images' and the reversed state's energies, are at (¼, ¼, ¼). The steepest slope is the field along c at which the band's own path would run downhill throughout. Nothing is relaxed in a field, so it only estimates the intrinsic coercive field. Real films switch by nuclei and moving walls, at lower fields. The free path holds no atoms, and its barrier depends on the cell's size. It was searched with PET-MAD, on which its way between the saddles rests. The other methods have only the saddle that is highest in the main one.", "known_errors": ["The checks against measurements give mean differences, for r²SCAN+rVV10 unless another method is named. Our marks were set beforehand. A value's is in brackets, and changes between compositions or stresses have to be within 50% of their size, with 80% going the right way.", "The polarisation, against the remanent one of AlScN, AlBN, AlYN, AlGdN, GaScN and ZnMgO films: 7% off on 15 values (mark 10%); the changes are 37% off; 6 of 6 go the right way. This met our marks.", "The steepest slope of a uniform reversal's energy against its polarisation, in stress-free cells, against alloy films' coercive fields: 4.0 times as large on 9 values (mark 50%). This missed our marks. In clamped AlScN it's 6 times. Films switch by nuclei and moving walls.", "That slope's relative changes, against those of coercive fields: the changes are 39% off; 12 of 14 go the right way. This met our marks.", "Barriers have no measured values. Other dopants weren't checked, nor the effects of vacancies.", "VASP's r²SCAN+rVV10 differs by 1% on 6 barriers (of 228 meV per formula unit on average).", "In undoped crystals, on 24 barriers (of 409 meV per formula unit on average), the differences from the RPA are 3% for r²SCAN+rVV10, 4% for r²SCAN, 8% for PBEsol, 4% for LDA and 2% for HSE06.", "The free path is searched twice, the second time harder, and the lower sound one is kept. ", "Our DFT code warns that the Berry phases' mesh is coarse, but 2×2×4 k-points changed 7 polarisations by 0.2% at most.", "Another quasi-random arrangement of the dopants changed 12 uniform barriers by 4% on average, and 19 meV per formula unit at most."], "starting_state": {"r²SCAN+rVV10": {"a_A": 3.193, "c_A": 5.251, "c_over_a": 1.645, "mean_u": 0.3741, "least_and_most_buckling_of_a_column_A": [0.66, 0.66], "volume_per_cation_site_A3": 23.19, "by_element": {"Zn": {"coordination": 4.0, "bond_A": 1.96, "bader_charge_e": 1.29}, "O": {"coordination": 4.0, "bond_A": 1.96, "bader_charge_e": -1.29}}, "mean_stress_in_the_plane_GPa": -2.2}, "gap_eV": {"r²SCAN+rVV10": 1.2, "HSE06": 2.56}}, "uniform_reversal": {"by the layered hexagonal structure": {"motion": "Each buckled layer flattens, and buckles the other way.", "barrier_meV_per_formula_unit": {"r²SCAN+rVV10": 313.3, "r²SCAN": 306.3, "PBEsol": 302.7, "LDA": 331.6, "HSE06": 344.3, "RPA@r²SCAN": 342.1}, "polarisation_uC_per_cm2": {"r²SCAN+rVV10": 90.0, "r²SCAN": 89.2, "PBEsol": 89.9, "LDA": 92.6}, "steepest_slope_as_a_field_there_and_back_MV_per_cm": {"r²SCAN+rVV10": [34.5, 34.4], "r²SCAN": [34.1, 34.1], "PBEsol": [33.7, 33.7], "LDA": [36.9, 36.9]}, "reversed_state's_energy_meV_per_formula_unit": {"r²SCAN+rVV10": 0.0, "r²SCAN": 0.0, "PBEsol": 0.0, "LDA": 0.0}, "r²SCAN+rVV10": {"anions'_mean_travel_against_the_cations_A": 1.322, "effective_charge_of_an_anion_over_that_travel_e": -1.97, "images": {"charge_switched_uC_per_cm2": [0.0, 7.5, 19.6, 35.4, 52.7, 70.9, 89.9, 109.5, 128.1, 144.9, 160.2, 172.4, 179.9], "energy_meV_per_formula_unit": [0.0, 16.4, 62.8, 136.4, 220.4, 287.3, 313.6, 285.9, 216.1, 134.5, 63.2, 16.3, 0.0], "largest_force_left_eV_per_A": 0.03}}, "top": {"r²SCAN+rVV10": {"a_A": 3.193, "c_A": 4.905, "c_over_a": 1.536, "mean_u": 0.5, "least_and_most_buckling_of_a_column_A": [0.0, 0.0], "volume_per_cation_site_A3": 21.65, "by_element": {"Zn": {"coordination": 3.1, "bond_A": 1.848, "bader_charge_e": 1.31}, "O": {"coordination": 3.1, "bond_A": 1.848, "bader_charge_e": -1.31}}, "mean_stress_in_the_plane_GPa": -26.8}, "gap_eV": {"r²SCAN+rVV10": 1.42, "HSE06": 2.86}}}}, "lowest_free_path_found": {"search": "PET-MAD relaxed 10 paths, towards 1 reversed state. The one that was kept, by its r²SCAN+rVV10 top, began as the route by the layered hexagonal structure, taken by single columns. It has 21 high summits in PET-MAD, of which r²SCAN+rVV10 refined 1.", "barrier_meV_per_formula_unit": {"r²SCAN+rVV10": 75.1, "r²SCAN": 68.5, "PBEsol": 65.9, "LDA": 74.6, "HSE06": 64.0}, "r²SCAN+rVV10": {"barrier_eV_per_cell": 3.6, "barrier_over_the_lowest_uniform_one": 0.24, "columns_at_the_top": {"under a fifth of the way": 17, "on their way": 1, "over four fifths of the way": 6}}, "top": {"r²SCAN+rVV10": {"a_A": 3.193, "c_A": 5.349, "c_over_a": 1.675, "mean_u": 0.4369, "least_and_most_buckling_of_a_column_A": [-0.66, 0.72], "volume_per_cation_site_A3": 23.62, "by_element": {"Zn": {"coordination": 3.9, "bond_A": 1.951, "bader_charge_e": 1.29}, "O": {"coordination": 3.9, "bond_A": 1.951, "bader_charge_e": -1.29}}, "mean_stress_in_the_plane_GPa": -4.0}, "gap_eV": {"r²SCAN+rVV10": 1.19, "HSE06": 2.56}}}, "changes": {"from": "ZnO, as a (0001) film at 0% biaxial strain", "the barrier to uniform reversal by the layered hexagonal structure, in meV per formula unit": {"r²SCAN+rVV10": 61.8, "r²SCAN": 57.2, "PBEsol": 55.7, "LDA": 62.8, "HSE06": 58.0, "RPA@r²SCAN": 64.0, "methods_agree_on_the_sign": "yes"}, "the barrier on the lowest free path found, in meV per formula unit": {"r²SCAN+rVV10": 5.6, "r²SCAN": 4.8, "PBEsol": 4.5, "LDA": 5.2, "HSE06": 3.6, "methods_agree_on_the_sign": "yes"}, "the polarisation that reverses by the layered hexagonal structure, in μC/cm²": {"r²SCAN+rVV10": 4.5, "r²SCAN": 4.3, "PBEsol": 4.3, "LDA": 4.5, "methods_agree_on_the_sign": "yes"}}, "r²SCAN+rVV10_structure_at_the_top_by_the_layered_hexagonal_structure": {"cell_A": [[9.58, 0.0, 0.0], [0.0, 11.062, 0.0], [0.0, 0.0, 9.809]], "fractional_positions": {"Zn": "0.0000 0.0000 0.9685; 0.1666 0.2500 0.9685; 0.0000 0.1667 0.2185; 0.1667 0.4167 0.2185; 0.0000 0.0000 0.4685; 0.1666 0.2500 0.4685; 0.0000 0.1667 0.7185; 0.1667 0.4167 0.7185; 0.0000 0.5000 0.9685; 0.1666 0.7500 0.9685; 0.0000 0.6667 0.2185; 0.1667 0.9167 0.2185; 0.0000 0.5000 0.4685; 0.1666 0.7500 0.4685; 0.0000 0.6667 0.7185; 0.1667 0.9167 0.7185; 0.3333 0.0000 0.9685; 0.5000 0.2500 0.9685; 0.3334 0.1667 0.2185; 0.5000 0.4167 0.2185; 0.3333 0.0000 0.4685; 0.5000 0.2500 0.4685; 0.3334 0.1667 0.7185; 0.5000 0.4167 0.7185; 0.3333 0.5000 0.9685; 0.5000 0.7500 0.9685; 0.3334 0.6667 0.2185; 0.5000 0.9167 0.2185; 0.3333 0.5000 0.4685; 0.5000 0.7500 0.4685; 0.3334 0.6667 0.7185; 0.5000 0.9167 0.7185; 0.6666 0.0000 0.9685; 0.8333 0.2500 0.9685; 0.6667 0.1667 0.2185; 0.8334 0.4167 0.2185; 0.6666 0.0000 0.4685; 0.8333 0.2500 0.4685; 0.6667 0.1667 0.7185; 0.8334 0.4167 0.7185; 0.6667 0.5000 0.9685; 0.8333 0.7500 0.9685; 0.6667 0.6667 0.2185; 0.8334 0.9167 0.2185; 0.6667 0.5000 0.4685; 0.8333 0.7500 0.4685; 0.6667 0.6667 0.7185; 0.8334 0.9167 0.7185", "O": "0.0001 0.0000 0.2185; 0.1667 0.2500 0.2185; 0.0000 0.1667 0.4685; 0.1666 0.4167 0.4685; 0.0001 0.0000 0.7185; 0.1667 0.2500 0.7185; 0.0000 0.1667 0.9685; 0.1666 0.4167 0.9685; 0.0001 0.5000 0.2185; 0.1667 0.7500 0.2185; 0.0000 0.6667 0.4685; 0.1666 0.9167 0.4685; 0.0001 0.5000 0.7185; 0.1667 0.7500 0.7185; 0.0000 0.6667 0.9685; 0.1666 0.9167 0.9685; 0.3334 0.0000 0.2185; 0.5000 0.2500 0.2185; 0.3333 0.1667 0.4685; 0.5000 0.4167 0.4685; 0.3334 0.0000 0.7185; 0.5000 0.2500 0.7185; 0.3333 0.1667 0.9685; 0.5000 0.4167 0.9685; 0.3334 0.5000 0.2185; 0.5001 0.7500 0.2185; 0.3333 0.6667 0.4685; 0.5000 0.9167 0.4685; 0.3334 0.5000 0.7185; 0.5001 0.7500 0.7185; 0.3333 0.6667 0.9685; 0.5000 0.9167 0.9685; 0.6667 0.0000 0.2185; 0.8334 0.2500 0.2185; 0.6666 0.1667 0.4685; 0.8333 0.4167 0.4685; 0.6667 0.0000 0.7185; 0.8334 0.2500 0.7185; 0.6666 0.1667 0.9685; 0.8333 0.4167 0.9685; 0.6667 0.5000 0.2185; 0.8334 0.7500 0.2185; 0.6666 0.6667 0.4685; 0.8333 0.9167 0.4685; 0.6667 0.5000 0.7185; 0.8334 0.7500 0.7185; 0.6666 0.6667 0.9685; 0.8333 0.9167 0.9685"}}, "run_times": ["one route's r²SCAN+rVV10 relaxations and elastic bands in our DFT code, with starts and steps from PET-MAD (96 atoms): 623 s on 4 vCPUs (AMD EPYC).", "a search for paths with PET-MAD, and its r²SCAN+rVV10 saddles in our DFT code (96 atoms): 2,080 s on 8 vCPUs (AMD EPYC).", "a search for paths with PET-MAD, and its r²SCAN+rVV10 saddles in our DFT code (96 atoms): 3,275 s on 16 vCPUs (AMD EPYC).", "r²SCAN+rVV10 single points in our DFT code, with a search for lower electronic states and Bader charges (96 atoms): 246 s on 8 vCPUs (AMD EPYC).", "the phases, bands and saddle relaxed again in r²SCAN, in our DFT code, with steps from PET-MAD (96 atoms): 742 s on 4 vCPUs (AMD EPYC).", "r²SCAN single points in our DFT code, with a search for lower electronic states (96 atoms): 60 s on 8 vCPUs (AMD EPYC).", "the phases, bands and saddle relaxed again in PBEsol, in our DFT code, with steps from PET-MAD (96 atoms): 656 s on 4 vCPUs (AMD EPYC).", "PBEsol single points in our DFT code, with a search for lower electronic states (96 atoms): 47 s on 8 vCPUs (AMD EPYC).", "the phases, bands and saddle relaxed again in LDA, in our DFT code, with steps from PET-MAD (96 atoms): 495 s on 4 vCPUs (AMD EPYC).", "LDA single points in our DFT code, with a search for lower electronic states (96 atoms): 47 s on 8 vCPUs (AMD EPYC).", "HSE06 single points in our DFT code, with a search for lower electronic states (96 atoms): 38 s on one H200.", "single point with r²SCAN, then the RPA, in our DFT code (4 atoms): 13 s on one H100.", "single point with r²SCAN, then the RPA, in our DFT code, 2 runs (4 atoms): 12 to 15 s each on one H200.", "r²SCAN+rVV10 single points in our DFT code, with a search for lower electronic states and Berry phases (96 atoms): 136 s on 8 vCPUs (AMD EPYC).", "r²SCAN single points in our DFT code, with a search for lower electronic states and Berry phases (96 atoms): 129 s on 8 vCPUs (AMD EPYC).", "PBEsol single points in our DFT code, with a search for lower electronic states and Berry phases (96 atoms): 156 s on 8 vCPUs (AMD EPYC).", "LDA single points in our DFT code, with a search for lower electronic states and Berry phases (96 atoms): 99 s on 8 vCPUs (AMD EPYC)."]}